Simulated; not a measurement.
{"formula": "ScMg2Zn3", "space_group": "P4/mmm", "property": "optical response and colour of a metal", "method": {"name": "r²SCAN", "program": "dft", "known_error": "In our tests on 21 metals, its reflectance near 633 nm missed the measured one by 4 percentage points in the median, but by 19 to 28 in copper, TiN and AuAl₂, and in an earlier test by 38 in VN."}, "notes": ["The spectrum is that of independent particles, without local fields or spin–orbit coupling. The free electrons' damping isn't calculated, but taken as 0.1 eV. The transitions between bands are smeared by 0.1 eV, and their lifetimes, which would smooth peaks and dips, are left out.", "A reflectance is a flat surface's at normal incidence, and the colour is that of its mirror reflection in daylight. They and ε are means over polarisations. The film is free-standing and has that mean ε, and the sunlight is AM1.5G. The sphere is far smaller than the wavelength, and a value for a range is a mean over photon energy. The dip is the lowest clear local minimum from 390 to 750 nm, and its place is only rough.", "These are the figures of the magnetic order that is given, and can change much with that order. The plasma energy and colour can be far off if the moments are false.", "The lowest plasmon is taken as the first energy at which ε₁ rises through zero with an ε₂ under 2, or under 5 if that zero is sharp. The strongest peak of energy loss can lie far higher. Over 8 eV ε₁ often grazes zero, so the plasmon can be many eV wide, and another zero could have counted. Its energy hasn't been tested against measurement."], "caution": "The crystal's structure or ground state is in some doubt; see the notes after the results.", "values": {"unscreened_plasma_energy_of_free_electrons_eV": 5.5, "least_unscreened_plasma_energy_over_polarisations_eV": 5.06, "polarisation_of_plasmon_and_onset": "across c", "lowest_plasmon_eV": 12.7, "interband_onset_eV": null, "reflectance_percent": {"450 nm": 60, "550 nm": 63, "633 nm": 64, "650 nm": 66}, "permittivity_at_633_nm": {"ε1": -9.2, "ε2": 18}, "dip_in_reflectance": {"wavelength_nm": 450, "reflectance_percent": 60}, "interband_ε2": {"0.5 eV": 70, "0.75 eV": 53, "1 eV": 63, "1.25 eV": 44, "1.5 eV": 27, "2 eV": 18, "3 eV": 16, "5 eV": 2.6}, "plasmonic_quality_−ε1/ε2_at_633_nm": 0.5, "colour_CIELAB": {"L*": 83, "a*": 0, "b*": 1, "C*": 1}, "sunlight_absorbed_by_an_opaque_piece_percent": 29, "daylight_through_a_10_nm_film_percent": 22, "width_of_hyperbolic_range_eV": 0.0, "absorption_of_a_small_sphere_in_water_um2_per_um3": {"400 to 700 nm": 14, "700 to 1350 nm": 3.2}, "mean_interband_ε2_from_800_to_2500_nm": 51}, "structure": {"cell": {"a": 3.22, "c": 10.209}, "sites": [["Sc", "1a", 0, 0, 0], ["Mg", "2g", 0, 0, 0.3357], ["Zn", "1d", 0.5, 0.5, 0.5], ["Zn", "2h", 0.5, 0.5, 0.1731]], "relaxed_in": "r²SCAN", "starting_structure": "a calculated one from the Alexandria database"}, "ground_state": {"method": "r²SCAN", "program": "dft", "energy_above_hull_meV_per_atom": 64, "magnetic_order": "ferromagnetic", "kind_of_order_is_decided_in_this_method": false}, "notes_on_the_results": {"notes": ["The free electrons' plasma energy is 5.50 eV (5.7 across c and 5.1 along c). The plasmon is given for light polarised across c, where the crystal conducts best. With the transitions between bands, the lowest plasmon lies at 12.70 eV, where that polarisation's ε₁ rises through zero and ε₂, with the free electrons' part, is 0.37.", "For light polarised across c, the ε₂ of the transitions between bands is already over 1 at 0.3 eV, the lowest energy that is looked at, so no onset is given. A clear window, in which it stays under 1 just above the plasmon, is looked for only where the plasmon lies under 5 eV.", "The absorption of a small sphere of it in water has no strong, clear peak between 0.5 and 5 eV, but rises to 104 μm² per μm³ by 5 eV. The sphere's plasmon needs ε₁ near −3.5 and a small ε₂.", "The remaining notes are on the crystal's structure and ground state.", "The magnetic order is undecided, since the lowest states are too close to rank with confidence. DFT often gives a metal weak moments that the real one lacks, so this one's may not be real."]}, "run_times": {"this_property": ["r²SCAN single point with independent-particle optics (6 atoms, 968 k-points, 484-point k-mesh for the optics, 73 bands, k·p interpolation between the k-points, spin-polarised): 94 s on 4 vCPUs (Intel Xeon)."]}}